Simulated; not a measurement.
{"formula": "MgCd4S5", "space_group": "I-4", "property": "orbital make-up of the electronic states", "method": {"name": "r²SCAN+rVV10, with Löwdin's projections of the states", "program": "our DFT code", "known_error": "In our tests on 61 crystals, our DFT code and VASP agreed within 0.05 eV on a centre and 1 point on a share nine times in ten, but another choice of orbitals often changes a share by 10 to 60% of itself, and typically moves a centre by 0.1 eV, or by 0.3 for an early metal's d and 0.7 for a metal's p."}, "notes": ["Our DFT code projects the states on free atoms' orbitals, made orthogonal by Löwdin's method, and our own script averages over energy, so counts and shares are approximate.", "A shell's centre is the mean energy of the middle 80% of its filled states, over all its element's atoms, and its marks are the means around their 10% and 90% points. Its count includes its share of the bonds, so a formally empty shell has one too.", "In our tests against measurement (in arXiv:1505.05245 and arXiv:2007.11150), r²SCAN put the d states of Zn and Cd 1.6 to 3.2 eV too high.", "Energies are from the valence-band top, and states are counted down to −17 eV. A shell may have gaps between its marks, so its centre is a mean and needn't be a level. Weight in a distant band can pull a mark far out, and the centre too.", "The shares of the highest filled and the lowest empty state are means over any states that are degenerate with them. Those within 0.3 eV can differ, since a flatter band nearby can outweigh that state.", "The remaining notes are on the crystal's structure and ground state.", "The gap in r²SCAN+rVV10 is typically 20 to 30% too narrow, by our tests."], "caution": "Some of these results are doubtful; see the notes after them.", "structure": {"cell": {"a": 9.181, "c": 5.81}, "sites": [["Mg", "2a", 0, 0, 0], ["Cd", "8g", 0.1005, 0.2981, 0.5008], ["S", "2c", 0, 0.5, 0.25], ["S", "8g", 0.0966, 0.8053, 0.7585]], "relaxed_in": "r²SCAN+rVV10", "starting_structure": "a calculated one, made by putting other elements into a structure from the Materials Project or the Crystallography Open Database and relaxing it with the learned potential PET-OMat"}, "values": {"filled_shells": {"Cd 4d": {"electrons_per_atom": 10.0, "centre_eV": -7.39, "lower_mark_eV": -7.7, "upper_mark_eV": -6.8}, "S 3p": {"electrons_per_atom": 5.3, "centre_eV": -1.87, "lower_mark_eV": -4.3, "upper_mark_eV": -0.6}}, "shares_within_0.3_eV_of_the_valence_band_top_percent": {"S 3p": 91, "Cd 4d": 6, "the rest": 2}, "shares_within_0.3_eV_of_the_conduction_band_bottom_percent": {"S 3p": 9, "the rest": 91}, "shares_of_the_highest_filled_state_percent": {"S 3p": 92, "Cd 4d": 7, "the rest": 1}, "shares_of_the_lowest_empty_state_percent": {"S 3p": 2, "the rest": 98}}, "ground_state": {"method": "r²SCAN+rVV10", "program": "our DFT code", "energy_above_hull_meV_per_atom": 14, "magnetic_order": "none"}, "notes_on_the_results": {"notes": ["The rest of the states lies in shells that aren't named, such as most elements' outer s, or in no orbital, as between the atoms. At the conduction-band bottom it is so large that the named shells are a poor description. Most metals' empty p shells aren't projected on, so their neighbours' counts and shares take in part of that weight."]}, "run_times": {"this_property": ["Our DFT code, r²SCAN+rVV10 single point with density of states (10 atoms, 5×5×5 k-mesh, 11×11×11 k-mesh for the density of states): 31 s on 16 vCPUs (AMD EPYC)."]}}